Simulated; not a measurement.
{"subject": "InP with Tl on 6.25% of the In sites (1.2×10²¹ cm⁻³)", "series": ["Dopants on 6.25% of the In sites of InP (1.2×10²¹ cm⁻³)", "Tl on In in InP"], "host": {"name": "InP", "space_group": "F-43m", "conventional_vectors_ang": {"a": [5.886, 0.0, 0.0], "b": [0.0, 5.886, 0.0], "c": [0.0, 0.0, 5.886]}, "about": "Its lattice was relaxed beforehand in our DFT code, with r²SCAN+rVV10.", "conduction_edge_at": "Γ", "valence_edge_at": "Γ"}, "cell": {"about": "One neutral dopant in a periodic cell with the undoped lattice, so the dopants form an ordered array, all of them substitutional, with no pairs, clusters or compensating defects. It doesn't show whether so much can be dissolved, or how much of it would be active in a real sample. In particular, one neutral dopant can't form a negative DX centre by taking another's electron.", "formula": "In15P16Tl", "nearest_dopants_apart_ang": 10.2, "vectors_ang": [[-5.886, 5.886, 5.886], [5.886, -5.886, 5.886], [5.886, 5.886, -5.886]]}, "structure": {"method": "r²SCAN in VASP 6.6.1 (our patched build), on a k-mesh of 3×3×3, through Γ, with our own optimiser. PBEsol first relaxed 6 starts with no symmetry in a cell of 64 atoms: the dopant on its site, with its neighbours moved out or in, with a bond broken in either of two ways, and shaken. r²SCAN then relaxed the lowest few there, each with the symmetry that it nearly had, and the best once more with no symmetry and a bond stretched. The lowest, and up to three others that might be lower at this concentration, were then relaxed in this cell. A form with less symmetry is taken only if it's lower by about 0.03 eV. In r²SCAN, a dopant whose valence differs from the replaced atom's began with a moment, and unless one is given lost it, or was lower without it. A hybrid's own relaxation, which wasn't run, might trap a carrier that this leaves free.", "site": "In site, beside 4 P", "point_group": "-43m", "keeps_the_site's_symmetry": true, "dopant's_move_ang": 0.0, "bonds_ang": ["P 2.593", "P 2.593", "P 2.593", "P 2.593"], "the_replaced_atom's_bonds_ang": ["P 2.549", "P 2.549", "P 2.549", "P 2.549"], "atoms_near_the_dopant_ang": ["Tl 0.000 0.000 0.000", "P 1.497 -1.497 -1.497", "P -1.497 1.497 -1.497", "P -1.497 -1.497 1.497", "P 1.497 1.497 1.497", "In -0.001 -2.951 2.951", "In -0.001 2.951 -2.951", "In -2.951 -0.001 2.951", "In 2.951 2.951 0.001", "In 2.951 0.001 2.951", "In -2.951 2.951 -0.001", "In 0.001 2.951 2.951", "In 0.001 -2.951 -2.951", "In 2.951 -0.001 -2.951", "In 2.951 -2.951 -0.001", "In -2.951 0.001 -2.951", "In -2.951 -2.951 0.001"]}, "lattice_strain": {"method": "r²SCAN in VASP 6.6.1 (our patched build): the doped cell's stress, less the undoped cell's and corrected for the plane waves' cutoff and the forces left on its atoms, over the host's stiffness. This is the strain that would free the cell, to first order, averaged over the dopant's orientations. It includes the free carriers' own effect. The bands below are at the undoped lattice, and the gap's further change is the undoped host's under this strain, in r²SCAN.", "known_error": "Against measured lattices, for 17 dopants in Si, Ge, diamond, GaAs, GaSb and two oxides, the median error in the strain over the dopants' density was 0.25 Å³, or 9%, with every sign right, which passed our check. In those oxides, Nb's in SrTiO₃ was 1% too large, and Sn's in In₂O₃ 37% too small. It has no layered host.", "mean_linear_strain_percent": 0.133, "linear_strain_over_the_dopants'_density_ang3": 1.08, "gap's_further_change_eV": -0.023}, "bands": {"method": "Each method is a self-consistent run in VASP 6.6.1 (our patched build) on the structure above, with a Gaussian smearing of 0.08 eV and no spin–orbit coupling. Our own script unfolds its orbitals by projecting them on the host's Bloch states. A doped cell's band edge is where most of the weight of the host's edge state has gone, so the dopant's own states may lie in the gap beyond it. Where the dopant splits degenerate states, an edge or valley is the mean of those that fold onto one k-point of the cell. Changes are from the same cell with no dopant, and an edge's own shift is against the mean potential at the cores of the host's atoms beyond the dopant's neighbours. A share on an atom is that of the weight within all the atoms' spheres. Carriers count as free where over half of their orbital (or 35%, if that gives a whole number of them) lies on the host's few states nearest the edge, or nearly all on its nearest dozen, and the edge itself holds some. Two filled orbitals that share one such state evenly count as one. The plane waves reach 330 eV, with the PAW files In_d_GW, P_GW and Tl_d_GW. The array folds host states near the conduction edge onto each other, and the dopant's self-consistent potential mixes them. The scattering potential is the root-mean-square matrix element between those that first become nearly level, about 0.81 eV from the edge and 1.07 Å⁻¹ apart, times the cell's volume. Where a second band is nearly level at the same wavevector, the mean includes the element with it too, which may be zero by symmetry. In the Born approximation the rate of scattering between them goes as its square. It isn't a mobility, and says nothing of scattering between other states. It's left out where the dopant mixes them strongly with further levels.", "known_error": "For 11 isovalent dopants in tetrahedral hosts and In₂O₃, HSE06's change of gap, with the lattice free, always had the measured sign, and a median error of 0.02 eV, or 18% (15 to 34% in the meta-GGAs). It missed our check on the differences between one host's dopants. In our tests on F in ZnO and Al in Si, a cutoff of 620 eV with finer grids moved the meta-GGAs' change of gap, Fermi level and mass by at most 1%. For Al in 54 atoms of Si, a finer k-mesh moved HSE06's by 3%, 1% and under 1%. The array's shape matters. For 147 dopants in two shapes of cell, scaled to one concentration, r²SCAN's change of gap differed by a median of 0.012 eV (28% of it), and for one in ten by over 0.04 eV, or more than its own size. ", "HSE06, a screened hybrid": {"k_mesh": "2×2×2, shifted off Γ", "spin": "It was run without spin.", "outcome": "It gives no free carriers.", "undoped_gap_eV": 1.389, "gap_change_eV": -0.11, "conduction_edge": {"shift_eV": -0.079, "weight_kept_percent": 98, "on_the_dopant_percent": 5.2}, "valence_edge": {"shift_eV": 0.031, "weight_kept_percent": 99, "on_the_dopant_percent": 2.0}, "gap_between_the_cell's_filled_and_empty_bands_at_the_k_points_run_eV": 1.279, "conduction_band_at_the_level_that_one_electron_for_each_dopant_would_reach": {"slope_over_the_undoped_band's": 1.01, "at_each_pair_of_k_points": [1.05, 1.0, 1.0, 1.0], "with_only_the_seven_nearest_put_down_to_the_array": 0.96, "with_the_array's_own_slowing": 0.84, "weight_kept_percent": 80, "on_the_dopant_percent": 14.0, "mostly_in_its_shell": "s", "on_the_replaced_atom_when_undoped_percent": 3.5}, "scattering_potential_for_electrons_eV_ang3": 59.0}, "r²SCAN, a meta-GGA": {"k_mesh": "6×6×6, shifted off Γ", "spin": "It was run without spin.", "outcome": "It gives no free carriers.", "gap_change_eV": -0.113, "conduction_edge": {"shift_eV": -0.084, "weight_kept_percent": 98, "on_the_dopant_percent": 5.3}, "valence_edge": {"shift_eV": 0.029, "weight_kept_percent": 99, "on_the_dopant_percent": 1.9}, "gap_between_the_cell's_filled_and_empty_bands_at_the_k_points_run_eV": 0.963, "conduction_band_at_the_level_that_one_electron_for_each_dopant_would_reach": {"slope_over_the_undoped_band's": 1.0, "at_each_pair_of_k_points": [1.0, 1.0, 0.99], "with_only_the_seven_nearest_put_down_to_the_array": 0.94, "with_the_array's_own_slowing": 0.84, "weight_kept_percent": 73, "on_the_dopant_percent": 15.0, "mostly_in_its_shell": "s", "on_the_replaced_atom_when_undoped_percent": 3.7}, "scattering_potential_for_electrons_eV_ang3": 61.0}, "TASK, a meta-GGA made for band gaps": {"k_mesh": "6×6×6, shifted off Γ", "spin": "It was run without spin.", "outcome": "It gives no free carriers.", "gap_change_eV": -0.173, "conduction_edge": {"shift_eV": -0.141, "weight_kept_percent": 94, "on_the_dopant_percent": 9.8}, "valence_edge": {"shift_eV": 0.032, "weight_kept_percent": 99, "on_the_dopant_percent": 1.9}, "gap_between_the_cell's_filled_and_empty_bands_at_the_k_points_run_eV": 1.641, "scattering_potential_for_electrons_eV_ang3": 85.0}, "LAK, a meta-GGA made for gaps and bonding": {"k_mesh": "6×6×6, shifted off Γ", "spin": "It was run without spin.", "outcome": "It gives no free carriers.", "gap_change_eV": -0.145, "conduction_edge": {"shift_eV": -0.112, "weight_kept_percent": 96, "on_the_dopant_percent": 7.4}, "valence_edge": {"shift_eV": 0.033, "weight_kept_percent": 99, "on_the_dopant_percent": 2.0}, "gap_between_the_cell's_filled_and_empty_bands_at_the_k_points_run_eV": 1.453, "conduction_band_at_the_level_that_one_electron_for_each_dopant_would_reach": {"slope_over_the_undoped_band's": 0.98, "at_each_pair_of_k_points": [0.97, 0.97, 0.98], "with_only_the_seven_nearest_put_down_to_the_array": 0.88, "with_the_array's_own_slowing": 0.69, "weight_kept_percent": 60, "on_the_dopant_percent": 23.0, "mostly_in_its_shell": "s", "on_the_replaced_atom_when_undoped_percent": 3.9}, "scattering_potential_for_electrons_eV_ang3": 75.0}, "agreement": "The methods agree on the number of free carriers. At the undoped lattice the gap narrows in HSE06, r²SCAN, TASK and LAK."}, "run_times": ["PBEsol relaxation of a doped cell in VASP, 6 runs (64 atoms): 241 to 458 s each on 8 vCPUs (AMD EPYC).", "r²SCAN relaxation of a doped cell in VASP (64 atoms): 586 s on 16 vCPUs (AMD EPYC).", "r²SCAN relaxation of a doped cell in VASP (64 atoms): 1,643 s on 32 vCPUs (AMD EPYC).", "r²SCAN relaxation of a doped cell in VASP (32 atoms): 313 s on 8 vCPUs (AMD EPYC).", "r²SCAN stress of the doped cell in VASP (32 atoms): 1,093 s on 16 vCPUs (AMD EPYC).", "r²SCAN stress of the undoped cell in VASP (32 atoms): 750 s on 16 vCPUs (AMD EPYC).", "r²SCAN bands of the doped cell in VASP (32 atoms): 472 s on 16 vCPUs (Intel Xeon).", "r²SCAN bands of the undoped cell in VASP (32 atoms): 580 s on 16 vCPUs (Intel Xeon).", "TASK bands of the doped cell in VASP (32 atoms): 617 s on 16 vCPUs (Intel Xeon).", "TASK bands of the undoped cell in VASP (32 atoms): 611 s on 16 vCPUs (AMD EPYC).", "LAK bands of the doped cell in VASP (32 atoms): 774 s on 16 vCPUs (AMD EPYC).", "LAK bands of the undoped cell in VASP (32 atoms): 669 s on 16 vCPUs (AMD EPYC).", "HSE06 bands of the doped cell in VASP (32 atoms): 1,361 s on 32 vCPUs (AMD EPYC).", "HSE06 bands of the undoped cell in VASP (32 atoms): 1,481 s on 32 vCPUs (AMD EPYC)."]}